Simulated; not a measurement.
{"formula": "Cu3(P2O7)2", "space_group": "P2_1/c", "property": "relaxed structure and formation energy", "method": {"name": "r²SCAN", "program": "dft", "known_error": "On oxides and halides in our tests, it missed measured formation enthalpies by 0.07 eV per atom and volumes by 1% on average. Its competing phases and elements may have used any of our builds. Put on one zero, their energies agreed within 0.13 meV per atom in nine of ten, but about one magnetic run in fifty ended in another state."}, "notes": ["A learned potential took the relaxation's first steps, and DFT finished it. No distortion of lower symmetry was looked for, except any that an order of spins or orbitals brings, so the crystal may be unstable against one.", "The hull is built from a list of measured and predicted phases of these elements, in the same method. Most of those were relaxed by a learned potential and then loosely by DFT, which in a few left the potential's cell as it was.", "In our tests the cohesive energies of 22 transition metals missed by 0.4 eV per atom on average, and a compound carries its elements' errors in proportion.", "The states at the Fermi level are averaged over about 0.1 eV.", "A label such as Cu1 counts that element's sites, in the structure's order.", "The formation energy is relative to fcc Cu, black P (measured enthalpies usually start from red P or else from white P, which lies higher) and O₂ molecules.", "The relaxed crystal is itself among the listed phases, one from the Materials Project.", "Without a U, r²SCAN can turn an insulating oxide or halide with moments into a metal.", "r²SCAN can give a metal moments that are too large, or that the real one lacks, and can choose the wrong order."], "caution": "Some of these results are doubtful; see the notes after them.", "values": {"formation_energy_eV_per_atom": -1.738, "energy_above_hull_meV_per_atom": 57, "cohesive_energy_eV_per_atom": 4.83, "band_gap_eV": 0.0, "states_at_fermi_level_per_eV_per_atom": 0.12, "unenhanced_sommerfeld_coefficient_mJ_per_K2_per_mol_of_atoms": 0.28, "density_g_per_cm3": 3.47, "volume_Å3_per_atom": 12.27, "magnetic_order": "ferromagnetic", "kind_of_order_is_decided_in_this_method": true, "net_moment_μB_per_formula_unit": 1.0, "dimensions_of_bonding": 3, "is_polar": false, "nearest_neighbours_Å": {"P–O": 1.49, "Cu–O": 1.83}, "neighbours": {"Cu1": "6 O (2 at 1.92, 2 at 1.96 and 2 at 2.19 Å) [CuO₆ octahedron, uneven bonds, angles 85 to 95°]", "Cu2": "5 O (4 at 1.83 to 1.89 and 1 at 2.54 Å) [CuO₄ square; 1 more O at 2.93 Å]", "P1 and P2": "4 O at 1.49 to 1.61 Å", "O1": "1 P at 1.53 Å and 2 Cu at 1.87 and 2.54 Å", "O2": "1 P at 1.56 Å and 2 Cu at 1.89 and 2.19 Å", "O3, O4, O6 and O7": "1 P at 1.49 to 1.53 Å and 1 Cu at 1.83 to 1.96 Å (P–O–Cu 127 to 134°)", "O5": "2 P at 1.59 and 1.61 Å (133° apart)"}, "shortest_distances_of_other_pairs_Å": {"Cu–Cu": 3.38}, "lowest_mixture_of_other_formulas": [{"formula": "Cu2P2O7", "space_group": "C2/c", "share_of_atoms": 0.524, "formation_energy_eV_per_atom": -1.811, "structure_is_from": "the Materials Project"}, {"formula": "CuP2O6", "space_group": "C2/c", "share_of_atoms": 0.429, "formation_energy_eV_per_atom": -1.973, "structure_is_from": "the Materials Project"}, {"formula": "O2", "space_group": "C2/m", "share_of_atoms": 0.048, "formation_energy_eV_per_atom": -0.028, "structure_is_from": "the Materials Project"}], "energy_above_that_mixture_meV_per_atom": 57}, "structure": {"cell": {"a": 6.977, "b": 8.492, "c": 9.278, "beta": 110.31}, "sites": [["Cu", "2a", 0, 0, 0], ["Cu", "4e", 0.1938, 0.1326, 0.5139], ["P", "4e", 0.08, 0.7279, 0.7986], ["P", "4e", 0.3921, 0.5, 0.7923], ["O", "4e", 0.0046, 0.1108, 0.6139], ["O", "4e", 0.0225, 0.2171, 0.8795], ["O", "4e", 0.0922, 0.606, 0.3533], ["O", "4e", 0.2855, 0.0432, 0.1257], ["O", "4e", 0.3053, 0.6654, 0.8269], ["O", "4e", 0.3622, 0.1258, 0.4011], ["O", "4e", 0.3808, 0.027, 0.6774]], "relaxed_in": "r²SCAN", "before_relaxation": {"source": "a calculated one from the Alexandria database", "space_group": "P2_1/c", "cell": {"a": 7.113, "b": 8.845, "c": 9.491, "beta": 110.66}, "sites": [["Cu", "2a", 0, 0, 0], ["Cu", "4e", 0.2005, 0.1328, 0.511], ["P", "4e", 0.0676, 0.7341, 0.8018], ["P", "4e", 0.3823, 0.5167, 0.7926], ["O", "4e", 0.0154, 0.1202, 0.6127], ["O", "4e", 0.0323, 0.2257, 0.8726], ["O", "4e", 0.084, 0.6036, 0.3555], ["O", "4e", 0.2803, 0.0213, 0.1258], ["O", "4e", 0.2922, 0.6721, 0.8323], ["O", "4e", 0.3632, 0.1116, 0.3968], ["O", "4e", 0.3951, 0.0479, 0.6822]]}}, "notes_on_the_results": {"notes": ["Through its 6 O, Cu1 shares corners with 2 Cu (Cu–O–Cu 112°) and 6 P. Through its 5 O, Cu2 shares an edge with 1 Cu, and corners with 1 Cu (Cu–O–Cu 112°) and 5 P. Through its 4 O, P1 shares corners with 5 Cu and 1 P (P–O–P 133°). Through its 4 O, P2 shares corners with 3 Cu and 1 P (P–O–P 133°).", "Learned potentials relaxed some other structures of this formula and put them higher, and DFT didn't calculate them, so one may still be lower. The nearest is in space group P-1, and is estimated to lie about 25 meV per atom higher."]}, "run_times": {"relaxation_and_ground_state": ["The learned potential PET-MAD, first guess at the structure, which DFT may not use (42 atoms): 19 s on 4 vCPUs (Intel Xeon).", "r²SCAN single point, 16 runs: from 6 s (42 atoms, 40 k-points, light settings) to 2.4 min (84 atoms, 90 k-points, spin-polarised) on 16 vCPUs, summing to 13 min.", "r²SCAN relaxation, 3 runs (spin-polarised): from 57 s (84 atoms, 36 k-points, 7 steps) to 5.5 min (42 atoms, 72 k-points, 16 steps) on 16 vCPUs, summing to 7.6 min.", "r²SCAN single point with band energies, 3 runs (42 atoms, 180 k-points, spin-polarised): from 44 s (bands at 29 k-points) to 2.5 min (bands at 162 k-points) on 16 vCPUs (AMD EPYC), summing to 4.0 min.", "Together these used 6.5 vCPU-hours."]}}